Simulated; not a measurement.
{"material": "Pna2₁ MgSiN₂(010) on Fdd2 PdF₄(100)", "family": "junctions of semiconductors and insulators", "design": {"substrate": "PdF4", "film": "MgSiN2", "fit": 1}, "method": "One abrupt interface between two stoichiometric slabs in vacuum, at 0 K, with the film strained to the substrate. Indices are on the axes of each space group's standard setting. Each crystal was relaxed beforehand in r²SCAN+rVV10 in VASP. The learned potential PET-MAD ranked its faces and endings, and with D3 chose the arrangement, and but for magnetic metals and some other magnets set the film's thinning and inner displacements and each slab's far face, which DFT holds as they are. r²SCAN+rVV10 in our DFT code (PAW, 480 eV, dipole correction) relaxed up to 6 Å on each side of the interface, and the same atoms of each slab alone, for up to three pairs of endings. The values are those of the pair with the highest work of separation less the cost of its two cuts, which is the potential's less what the bare slabs gain in DFT. Band edges are those of the unstrained bulk crystals in HSE06, plus any spin–orbit shift from r²SCAN in VASP, lined up by the atoms' potentials in each slab's middle, and followed to the interface along any field there.", "check_against_measurements": {"summary": "The valence offsets were compared with published measurements on 103 pairs, whatever face was measured, and the conduction offsets on 40, many of them derived from measured gaps. They were 0.91 and 0.93 eV off (root mean square). Half of the valence offsets were within 0.38 eV, but 19 missed by over 1 eV, and the worst by 3.9 eV. Sorted afterwards, those with a face that is said to be made neutral by a partly filled plane, or with a warning of a field, did no better than predicting no change, and those with a gap of over 6 eV were about 1.2 eV off. The work and the dipole are unchecked. About a fifth of the library was added after this comparison: most of its magnets, ordered alloys and semimetals, every crystal of over 24 atoms, and those with Pr, Nd or a noble gas.", "properties": {"valence offset": {"bar": "missed, with a mean error in a change of 0.92 eV, against a bar of 0.35 and 1.76 for predicting no change", "least_change_taken_as_resolved": "0.95 eV"}, "conduction offset": {"bar": "missed, with a mean error in a change of 0.70 eV, against a bar of 0.35 and 1.42 for predicting no change", "least_change_taken_as_resolved": "0.95 eV"}}}, "warnings": ["Nothing tests how far the two crystals would react in time, or whether this interface could be grown. Other faces, endings or oxygen contents can give very different values."], "caution": "Some of these results are doubtful; see the notes after them.", "substrate": {"formula": "PdF4", "space_group": "Fdd2", "lattice_lengths_A": [9.1, 9.437, 5.586], "face": "(100)", "cells_in_the_ending": 1, "outer_planes_before_relaxing": "F₂, Pd at 1.2 Å, F₄ at 2.4 Å (the cut goes through a plane of F₄, and leaves it partly filled, with F₂)", "on_the_relaxed_bare_face": "each element's outermost atom lies at a depth of 0.0 Å for F and 1.4 Å for Pd", "hse06_gap_eV": 2.96, "r2scan_rvv10_gap_without_spin_orbit_coupling_eV": 1.27, "spin_orbit_coupling_included": true, "bare_ionisation_energy_eV": 11.72, "bare_electron_affinity_eV": 8.77}, "film": {"formula": "MgSiN2", "space_group": "Pna2_1", "lattice_lengths_A": [5.261, 6.445, 4.974], "face": "(010)", "cells_in_the_ending": 1, "outer_planes_before_relaxing": "MgSiN, N at 0.4 Å, MgSiN at 1.7 Å, N at 2.0 Å", "on_the_relaxed_bare_face": "each element's outermost atom lies at a depth of 0.0 Å for N, 0.2 Å for Mg and 0.5 Å for Si", "note": "The lattice lengths are the unstrained crystal's, and the bare levels the strained film's.", "hse06_gap_eV": 5.59, "r2scan_rvv10_gap_without_spin_orbit_coupling_eV": 4.77, "spin_orbit_coupling_included": false, "bare_ionisation_energy_eV": 6.53, "bare_electron_affinity_eV": 0.94}, "fit": "2 cells of MgSiN₂(010) on 2 of PdF₄(100), with [100] along [01-1], in 52.7 Å² and 196 atoms; the film is strained by +4.4% and −3.5% in the plane and −0.4% along its normal", "values": {"valence_offset_eV": 0.75, "conduction_offset_eV": 3.38, "work_of_separation_J_per_m2": 3.09, "shortest_distance_across_A": 1.58, "interface_dipole_eV": -4.44, "alignment": "staggered (type II), with the lower conduction edge in PdF₄ and the higher valence edge in MgSiN₂"}, "standard_errors": {}, "definitions": {"valence_offset_eV": "The film's valence edge less the substrate's.", "conduction_offset_eV": "The film's conduction edge less the substrate's.", "work_of_separation_J_per_m2": "The energy to part the interface into two relaxed slabs, with the film still strained.", "shortest_distance_across_A": "The shortest distance between an atom of the substrate and one of the film.", "interface_dipole_eV": "How far joining raises the film's levels against the substrate's, from where a common vacuum level puts them."}, "search": ["the learned potential PET-MAD, with D3's dispersion, relaxed 32 placings of 2 pairs of endings, and has a work of separation of 3.39 J/m² for this one", "PdF₄ ends, before relaxing and in one cell of its face, in F₂, Pd at 1.2 Å, F₄ at 2.4 Å (the cut goes through a plane of F₄, and leaves it partly filled, with F₂)", "MgSiN₂ ends, before relaxing and in one cell of its face, in MgSiN, N at 0.4 Å, MgSiN at 1.7 Å, N at 2.0 Å"], "other_endings": ["in the same DFT with MgSiN₂ ending in another arrangement of the same planes, which ranks 0.15 J/m² behind: valence offset +1.11 eV, conduction offset +3.74 eV, dipole −4.12 eV and work of separation 2.64 J/m², with a bare ionisation energy of 6.50 eV for MgSiN₂ and Si–F nearest across (its joined cell's furthest atom, of F, moved 3.10 Å; less sure, for next to no gap in the joined cell, states deep in a bare slab's gap, a rearranged joined cell and a rearranged bare slab)"], "bonding": "shortest distance across 1.58 Å (Si–F, the film's atom first); contacts within 1.17 times their covalent radii and 0.7 Å of both atoms' shortest: Si–F 3.8 per nm² at 1.58–1.65 Å, Mg–F 5.7 per nm² at 1.87–2.06 Å, N–Pd 3.8 per nm² at 2.00–2.10 Å", "structure": {"cell_A": [[5.483, 0.0, 0.0], [-0.208, 9.614, 0.0], [0.0, 0.0, 56.0]], "symbols": "F F Pd F F F F Pd F F F F Pd F F F F Pd F F F F Pd F F F F Pd F F F F Pd F F F F Pd F F F F Pd F F F F Pd F F F F Pd F F F F Pd F F F F Pd F F F F Pd F F F F Pd F F F F Pd F F F F Pd F F F F Pd F F F F Pd F F F F Pd F F N Mg Si N N Si Mg N N Mg Si N N Si Mg N N Mg Si N N Si Mg N N Mg Si N N Si Mg N N Mg Si N N Si Mg N N Mg Si N N Si Mg N N Mg Si N N Si Mg N N Mg Si N N Si Mg N N Mg Si N N Si Mg N N Mg Si N N Si Mg N N Mg Si N N Si Mg N N Mg Si N N Si Mg N", "substrate_atoms": 100, "positions_from_the_learned_potential_A": [[3.43, 1.44, 7.0], [4.72, 3.71, 7.35], [4.27, 2.28, 8.41], [4.05, 0.61, 9.51], [2.72, 3.0, 9.08], [1.33, 0.6, 9.67], [5.39, 3.05, 9.86], [2.7, 0.01, 10.76], [1.34, 4.04, 11.87], [2.75, 1.61, 11.69], [0.02, 1.57, 12.02], [4.07, 4.04, 12.01], [5.44, 0.07, 13.08], [2.62, 3.17, 14.14], [4.08, 0.74, 14.14], [5.4, 3.14, 14.3], [1.3, 0.77, 14.3], [1.28, 2.48, 15.36], [2.76, 1.63, 16.42], [1.35, 3.99, 16.42], [4.09, 3.99, 16.57], [0.02, 1.63, 16.57], [4.02, 2.48, 17.63], [4.04, 0.77, 18.69], [2.66, 3.14, 18.69], [1.34, 0.74, 18.85], [5.36, 3.17, 18.85], [2.7, 0.07, 19.91], [1.34, 4.03, 20.97], [2.77, 1.59, 20.97], [0.03, 1.59, 21.12], [4.08, 4.03, 21.12], [5.44, 0.07, 22.18], [2.62, 3.17, 23.24], [4.08, 0.74, 23.24], [5.4, 3.14, 23.4], [1.3, 0.77, 23.4], [1.28, 2.48, 24.44], [2.75, 1.57, 25.54], [1.24, 3.97, 25.52], [3.86, 3.95, 25.6], [0.02, 1.63, 25.59], [4.06, 2.47, 26.68], [4.76, 0.82, 27.69], [2.67, 3.01, 27.77], [2.72, 0.97, 29.48], [5.3, 3.43, 27.87], [3.87, 9.24, 29.08], [4.88, 2.07, 29.93], [3.07, 4.36, 29.94], [0.58, 6.25, 7.0], [1.88, 8.52, 7.35], [1.43, 7.09, 8.41], [1.21, 5.42, 9.51], [-0.12, 7.81, 9.08], [3.96, 5.4, 9.67], [2.54, 7.85, 9.86], [5.34, 4.82, 10.76], [3.98, 8.85, 11.87], [-0.1, 6.42, 11.69], [2.66, 6.38, 12.02], [1.22, 8.84, 12.01], [2.6, 4.88, 13.08], [5.26, 7.98, 14.14], [1.23, 5.55, 14.14], [2.55, 7.95, 14.3], [3.94, 5.58, 14.3], [3.91, 7.28, 15.36], [-0.09, 6.44, 16.42], [3.99, 8.8, 16.42], [1.24, 8.8, 16.57], [2.66, 6.44, 16.57], [1.17, 7.28, 17.63], [1.2, 5.58, 18.69], [5.29, 7.95, 18.69], [3.97, 5.55, 18.85], [2.52, 7.98, 18.85], [5.34, 4.88, 19.91], [3.97, 8.84, 20.97], [-0.07, 6.39, 20.97], [2.67, 6.39, 21.12], [1.23, 8.84, 21.12], [2.6, 4.88, 22.18], [5.26, 7.98, 23.24], [1.23, 5.55, 23.24], [2.55, 7.95, 23.4], [3.94, 5.58, 23.4], [3.87, 7.28, 24.49], [5.27, 6.43, 25.65], [3.91, 8.77, 25.58], [1.1, 8.78, 25.78], [2.47, 6.49, 25.64], [1.08, 7.29, 26.88], [1.01, 5.73, 28.41], [-0.12, 8.08, 28.34], [3.83, 5.73, 27.65], [2.48, 8.11, 27.91], [4.77, 4.94, 29.09], [4.4, 6.68, 30.14], [2.67, 8.32, 30.36], [4.68, 2.14, 49.0], [2.67, 7.56, 48.83], [4.46, 0.6, 48.5], [2.68, 9.57, 48.54], [-0.07, 9.6, 47.39], [1.86, 0.41, 47.21], [-0.14, 7.56, 47.21], [1.93, 2.13, 47.03], [2.3, 9.34, 45.76], [4.48, 0.31, 45.57], [2.45, 7.62, 45.58], [4.29, 2.42, 45.39], [1.55, 2.41, 44.19], [5.2, 7.62, 43.99], [1.75, 0.32, 43.97], [5.07, 9.33, 43.8], [4.66, 2.12, 42.55], [2.58, 7.52, 42.41], [4.6, 0.4, 42.37], [2.66, 9.61, 42.19], [-0.08, 9.61, 40.97], [1.86, 0.4, 40.79], [5.32, 7.52, 40.75], [1.92, 2.12, 40.6], [2.32, 9.34, 39.35], [4.49, 0.32, 39.19], [2.46, 7.62, 39.16], [4.29, 2.41, 38.97], [1.54, 2.41, 37.76], [5.2, 7.62, 37.57], [1.75, 0.32, 37.55], [5.07, 9.33, 37.38], [4.66, 2.12, 36.14], [2.59, 7.53, 36.02], [4.59, 0.41, 35.94], [2.66, 9.61, 35.79], [0.1, 0.02, 34.53], [1.84, 0.43, 34.37], [5.29, 7.52, 34.32], [1.96, 2.14, 34.27], [2.27, 9.35, 32.94], [4.43, 0.35, 32.67], [2.34, 7.63, 32.84], [4.24, 2.45, 32.56], [1.41, 2.2, 31.66], [5.08, 7.58, 31.35], [1.71, 0.29, 30.92], [5.05, 9.21, 30.85], [4.57, 6.94, 49.0], [2.78, 2.75, 48.83], [4.36, 5.41, 48.5], [2.79, 4.76, 48.54], [0.04, 4.79, 47.39], [1.76, 5.22, 47.21], [-0.03, 2.75, 47.21], [1.82, 6.93, 47.03], [2.41, 4.53, 45.76], [4.38, 5.12, 45.57], [2.56, 2.82, 45.58], [4.19, 7.22, 45.39], [1.44, 7.21, 44.19], [5.3, 2.82, 43.99], [1.65, 5.12, 43.97], [5.17, 4.53, 43.8], [4.56, 6.92, 42.55], [2.68, 2.71, 42.41], [4.49, 5.21, 42.37], [2.76, 4.8, 42.19], [0.02, 4.8, 40.97], [1.75, 5.21, 40.79], [5.42, 2.71, 40.75], [1.82, 6.93, 40.6], [2.43, 4.53, 39.35], [4.39, 5.12, 39.19], [2.56, 2.82, 39.16], [4.18, 7.22, 38.97], [1.44, 7.22, 37.76], [5.3, 2.82, 37.57], [1.65, 5.12, 37.55], [5.17, 4.53, 37.38], [4.56, 6.92, 36.14], [2.71, 2.73, 36.02], [4.5, 5.21, 35.93], [2.77, 4.8, 35.78], [0.02, 4.78, 34.55], [1.75, 5.22, 34.36], [-0.04, 2.68, 34.31], [1.78, 6.94, 34.3], [2.42, 4.55, 32.92], [4.43, 5.06, 32.7], [2.52, 2.83, 32.78], [4.04, 7.18, 32.65], [1.16, 7.07, 31.7], [5.37, 2.77, 31.25], [1.79, 5.31, 30.92], [0.0, 4.43, 30.91]], "relaxed_positions_A": [[3.43, 1.44, 7.0], [4.72, 3.71, 7.35], [4.27, 2.28, 8.41], [4.05, 0.61, 9.51], [2.72, 3.0, 9.08], [1.33, 0.6, 9.67], [5.39, 3.05, 9.86], [2.7, 0.01, 10.76], [1.34, 4.04, 11.87], [2.75, 1.61, 11.69], [0.02, 1.57, 12.02], [4.07, 4.04, 12.01], [5.44, 0.07, 13.08], [2.62, 3.17, 14.14], [4.08, 0.74, 14.14], [5.4, 3.14, 14.3], [1.3, 0.77, 14.3], [1.28, 2.48, 15.36], [2.76, 1.63, 16.42], [1.35, 3.99, 16.42], [4.09, 3.99, 16.57], [0.02, 1.63, 16.57], [4.02, 2.48, 17.63], [4.04, 0.77, 18.69], [2.66, 3.14, 18.69], [1.34, 0.74, 18.85], [5.36, 3.17, 18.85], [2.7, 0.07, 19.91], [1.34, 4.03, 20.97], [2.77, 1.59, 20.97], [0.03, 1.59, 21.12], [4.08, 4.03, 21.12], [5.44, 0.07, 22.18], [2.62, 3.17, 23.24], [4.08, 0.74, 23.24], [5.4, 3.14, 23.4], [1.3, 0.77, 23.4], [1.29, 2.47, 24.43], [2.75, 1.58, 25.55], [1.24, 3.97, 25.52], [3.86, 3.95, 25.58], [0.01, 1.63, 25.56], [4.07, 2.47, 26.67], [4.73, 0.84, 27.68], [2.7, 3.04, 27.77], [2.67, 0.96, 29.48], [5.32, 3.4, 27.82], [3.85, 9.25, 29.08], [4.85, 2.07, 29.92], [3.07, 4.36, 29.96], [0.58, 6.25, 7.0], [1.88, 8.52, 7.35], [1.43, 7.09, 8.41], [1.21, 5.42, 9.51], [-0.12, 7.81, 9.08], [3.96, 5.4, 9.67], [2.54, 7.85, 9.86], [5.34, 4.82, 10.76], [3.98, 8.85, 11.87], [-0.1, 6.42, 11.69], [2.66, 6.38, 12.02], [1.22, 8.84, 12.01], [2.6, 4.88, 13.08], [5.26, 7.98, 14.14], [1.23, 5.55, 14.14], [2.55, 7.95, 14.3], [3.94, 5.58, 14.3], [3.91, 7.28, 15.36], [-0.09, 6.44, 16.42], [3.99, 8.8, 16.42], [1.24, 8.8, 16.57], [2.66, 6.44, 16.57], [1.17, 7.28, 17.63], [1.2, 5.58, 18.69], [5.29, 7.95, 18.69], [3.97, 5.55, 18.85], [2.52, 7.98, 18.85], [5.34, 4.88, 19.91], [3.97, 8.84, 20.97], [-0.07, 6.39, 20.97], [2.67, 6.39, 21.12], [1.23, 8.84, 21.12], [2.6, 4.88, 22.18], [5.26, 7.98, 23.24], [1.23, 5.55, 23.24], [2.55, 7.95, 23.4], [3.94, 5.58, 23.4], [3.88, 7.27, 24.49], [5.28, 6.43, 25.63], [3.92, 8.77, 25.57], [1.1, 8.77, 25.73], [2.49, 6.48, 25.63], [1.09, 7.3, 26.86], [1.01, 5.77, 28.31], [-0.14, 8.1, 28.26], [3.83, 5.71, 27.62], [2.46, 8.14, 27.88], [4.78, 4.94, 29.07], [4.44, 6.71, 30.1], [2.66, 8.29, 30.33], [4.65, 2.14, 49.01], [2.65, 7.56, 48.85], [4.43, 0.6, 48.52], [2.66, 9.57, 48.55], [-0.09, 9.6, 47.41], [1.83, 0.42, 47.22], [-0.16, 7.56, 47.23], [1.9, 2.13, 47.05], [2.28, 9.34, 45.78], [4.45, 0.32, 45.59], [2.43, 7.63, 45.6], [4.26, 2.42, 45.41], [1.52, 2.41, 44.2], [5.17, 7.63, 44.01], [1.72, 0.32, 43.98], [5.04, 9.34, 43.82], [4.64, 2.12, 42.57], [2.55, 7.53, 42.43], [4.57, 0.41, 42.38], [2.63, 9.62, 42.21], [-0.11, 9.62, 40.98], [1.83, 0.41, 40.81], [5.29, 7.52, 40.77], [1.89, 2.12, 40.62], [2.3, 9.34, 39.37], [4.46, 0.32, 39.21], [2.43, 7.63, 39.18], [4.26, 2.41, 38.99], [1.52, 2.42, 37.78], [5.17, 7.63, 37.59], [1.72, 0.32, 37.57], [5.04, 9.34, 37.4], [4.64, 2.12, 36.16], [2.56, 7.53, 36.05], [4.56, 0.41, 35.96], [2.63, 9.62, 35.78], [0.08, 0.03, 34.53], [1.82, 0.42, 34.38], [5.27, 7.52, 34.35], [1.92, 2.14, 34.26], [2.26, 9.36, 32.93], [4.42, 0.34, 32.69], [2.34, 7.64, 32.84], [4.23, 2.46, 32.56], [1.4, 2.22, 31.65], [5.07, 7.59, 31.34], [1.7, 0.26, 30.93], [5.01, 9.23, 30.83], [4.55, 6.95, 49.01], [2.75, 2.76, 48.85], [4.33, 5.41, 48.52], [2.76, 4.76, 48.55], [0.01, 4.8, 47.41], [1.73, 5.22, 47.22], [-0.06, 2.75, 47.23], [1.8, 6.94, 47.05], [2.38, 4.54, 45.78], [4.35, 5.12, 45.59], [2.53, 2.82, 45.6], [4.16, 7.23, 45.41], [1.41, 7.22, 44.2], [5.27, 2.82, 44.01], [1.62, 5.13, 43.98], [5.14, 4.53, 43.82], [4.53, 6.93, 42.57], [2.65, 2.72, 42.43], [4.47, 5.22, 42.38], [2.74, 4.81, 42.21], [-0.01, 4.81, 40.98], [1.72, 5.22, 40.81], [5.4, 2.72, 40.77], [1.79, 6.93, 40.62], [2.4, 4.53, 39.37], [4.36, 5.13, 39.21], [2.53, 2.82, 39.18], [4.16, 7.22, 38.99], [1.41, 7.22, 37.78], [5.27, 2.82, 37.59], [1.62, 5.13, 37.57], [5.14, 4.53, 37.4], [4.53, 6.93, 36.16], [2.67, 2.73, 36.04], [4.47, 5.21, 35.96], [2.75, 4.8, 35.79], [0.01, 4.79, 34.56], [1.73, 5.22, 34.39], [-0.07, 2.7, 34.35], [1.76, 6.95, 34.3], [2.42, 4.56, 32.93], [4.43, 5.06, 32.72], [2.52, 2.85, 32.8], [4.04, 7.18, 32.65], [1.17, 7.1, 31.68], [5.33, 2.78, 31.25], [1.81, 5.3, 30.97], [0.01, 4.42, 30.86]], "largest_force_eV_per_A": 0.042}, "notes_on_the_results": {"warnings": ["Alone, the slab of PdF₄ has states deep in its gap, as a face that isn't fully reconstructed does. Its bare levels, the dipole and the work may therefore be far from a real surface's, and so may the line-up where the crystals hardly bond.", "The joined cell has next to no gap in r²SCAN, so the offsets depend on how the states there are filled.", "The joined cell has rearranged, moving an atom of F in PdF₄ by 2.1 Å, and another search could end elsewhere.", "The crystals have begun to react or mix, and the values include that. These atoms have lost at least half of their shortest bonds to their own crystal, and are bonded to the other: 1 F of PdF₄ (from Pd to Si).", "Alone, the slab of PdF₄ has rearranged, moving an atom of F by 3.0 Å. Its bare levels are that slab's, and the work is measured against it.", "The calculated cell of PdF₄ differs in shape from its measured one by over 5%, so the fit and the strains may not be the real crystal's."]}, "run_times": ["structure search with the learned potential PET-MAD and D3 (196 atoms): 934 s on 16 vCPUs (AMD EPYC).", "r²SCAN+rVV10 potentials and edges of a bulk crystal in our DFT code, 2 runs (10 to 16 atoms): 6 to 9 s each on 16 vCPUs (AMD EPYC).", "HSE06 band edges of a bulk crystal in our DFT code, 2 runs (10 to 16 atoms): 16 to 19 s each on 16 vCPUs (AMD EPYC, Intel Xeon).", "r²SCAN+rVV10 relaxation of a slab in our DFT code, 5 runs (96 to 196 atoms): 47 to 1,149 s each on 16 vCPUs (AMD EPYC).", "r²SCAN+rVV10 single point of a slab in our DFT code, 5 runs (96 to 196 atoms): 32 to 360 s each on 16 vCPUs (AMD EPYC)."]}